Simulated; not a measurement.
{"formula": "CaZrS3", "space_group": "Pnma", "property": "Bader charges", "method": {"name": "r²SCAN, with Bader's analysis of the density", "program": "our DFT code", "known_error": "In our tests on over 100 crystals, our DFT code's and VASP's mean charges of an element differed by 0.01 e in the median, and by about 0.3 e at most, in perchlorates, where our DFT code's match a calculation with all the electrons."}, "notes": ["A Bader charge is not an oxidation state: in a salt it's usually smaller, and in an alloy it also counts how the atoms share the space.", "Our own script averages the atoms' charges, and gives any maximum of the density on a bond between two like atoms of a non-metal or metalloid to those atoms.", "The remaining notes are on the crystal's structure and ground state.", "The gap in r²SCAN is typically 20 to 30% too narrow, by our tests."], "values": {"mean_charges_e": {"Ca": 1.55, "Zr": 2.22, "S": -1.26}, "mean_basin_volumes_Å3": {"Ca": 13.6, "Zr": 12.4, "S": 28.4}}, "structure": {"cell": {"a": 7.056, "b": 9.623, "c": 6.556}, "sites": [["Ca", "4c", 0.0921, 0.25, 0.4671], ["Zr", "4a", 0, 0, 0], ["S", "4c", 0.4648, 0.25, 0.6253], ["S", "8d", 0.1904, 0.5635, 0.683]], "relaxed_in": "r²SCAN", "starting_structure": "a calculated one from the Materials Project"}, "ground_state": {"method": "r²SCAN", "program": "our DFT code", "energy_above_hull_meV_per_atom": 29, "magnetic_order": "none"}, "run_times": {"this_property": ["Our DFT code, r²SCAN single point with Bader charges (20 atoms, 96 k-points): 30 s on 4 vCPUs (AMD EPYC)."]}}